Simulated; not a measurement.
{"formula": "CsAgHfTe3", "space_group": "P2_1/m", "property": "point defect", "of": {"defect": "Al on Hf's site"}, "method": {"name": "HSE06 supercell at one k-point, with the atoms held where r²SCAN+rVV10 left them after a search in PBEsol, and corrected for its size", "program": "VASP 6.6.1, with our DFT code for the band gap and the permittivities, and pydefect 0.10.1 for the correction"}, "notes": ["Only the nearest neighbours are listed, so longer bonds may be left out.", "A shallow level's depth isn't the hybrid's own, since the model takes its mass and permittivity from the study in r²SCAN.", "The remaining notes are on the crystal's structure and ground state.", "r²SCAN+rVV10 puts Cu's and Ag's filled d levels too high, so such a compound's gap is typically 0.6 to 1.1 eV too narrow, and can close.", "With spin–orbit coupling a gap in r²SCAN+rVV10 is usually too narrow, so it needn't be nearer the real one than the gap without."], "caution": "Some of these results are doubtful; see the notes after them.", "values": {"host_band_gap_eV": 0.77, "stable_charges": [0, -1], "transition_levels": [{"charges": "0/-1", "above_valence_band_eV": 0.03, "below_conduction_band_eV": 0.74, "kind": "shallow acceptor"}]}, "structure": {"cell": {"a": 9.495, "b": 4.231, "c": 10.968, "beta": 113.51}, "sites": [["Cs", "2e", 0.2496, 0.25, 0.2774], ["Ag", "2e", 0.0723, 0.25, 0.6004], ["Hf", "2e", 0.6935, 0.25, 0.1632], ["Te", "2e", 0.1119, 0.25, 0.8663], ["Te", "2e", 0.5338, 0.25, 0.8705], ["Te", "2e", 0.7472, 0.25, 0.4348]], "relaxed_in": "r²SCAN+rVV10", "starting_structure": "a calculated one, made by putting other elements into a structure from the Materials Project or the Crystallography Open Database and relaxing it with the learned potential PET-OMat"}, "ground_state": {"method": "r²SCAN+rVV10", "program": "our DFT code", "energy_above_hull_meV_per_atom": 0, "magnetic_order": "none"}, "notes_on_the_results": {"notes": ["Charges from +3 to −1 were calculated, in a supercell of 48 atoms whose images lie 11.3 Å apart. There, at one mean-value k-point, away from Γ, VASP relaxed 14 defect structures with PBEsol, and then, with r²SCAN+rVV10, the best at each charge that the defect held. A relaxation stops, often at its first step in the second functional, once it is predicted to gain under 4 meV more in the first or 8 meV in the second, and that gain is counted. One that runs out of steps may have up to 50 meV left. The size correction (after Kumagai and Oba) uses a static permittivity of 8 to 24 by axis, from our DFT code's perturbation theory with r²SCAN. That functional gives this crystal a direct gap of only 0.49 eV, so the permittivity is a rough one, from a coarse k-mesh that avoids the points of high symmetry.", "VASP then ran HSE06 on two of the defect's structures and on the perfect cell, with the atoms held. Those are the states that were stable in r²SCAN or might become so, and the hybrid hasn't tested any other charge. The valence-band top is the perfect cell's highest level, moved by r²SCAN's step from its k-point to the true top, and the gap of 0.8 eV is HSE06's by our DFT code. These values leave out spin–orbit coupling, which narrows the ground state's gap by 0.13 eV.", "As the Fermi level rises through the gap, the defect's charge goes from 0 to −1. (0/−1) is shallow: no deeper state of its hole was found, and a hydrogen-like model with a calculated band mass of 0.41 free-electron masses binds it by roughly 0.031 eV. No positive state was found to be stable in the gap.", "Counting from the valence-band top, the study from r²SCAN+rVV10's energies, in the same gap, has (0/−1) shallow, about 0.031 eV from the valence-band top by a hydrogen-like model.", "At a charge of −1, it has 6 Te at 2.73 to 2.92 Å, where Hf had 6 Te at 2.81 to 2.95 Å and 2 Ag at 3.40 Å (of which 2 Ag are now 3.69 Å away)."], "on_the_method": {"known_error": "Only two deep acceptors' levels were checked, which were 0.06 and 0.13 eV deeper than measured."}}, "run_times": {"this_property": ["Our DFT code, r²SCAN single point (12 atoms, 24 k-points): 13 s on 4 vCPUs (Intel Xeon).", "Our DFT code, r²SCAN single point (12 atoms, 120 k-points): 12 s on 16 vCPUs (Intel Xeon).", "Our DFT code, r²SCAN single point with band energies (12 atoms, 60 k-points, bands at 118 k-points): 37 s on 16 vCPUs (Intel Xeon).", "Our DFT code, r²SCAN single point with band energies, 2 runs (12 atoms): 26 s (48 k-points, bands at 4 k-points) and 41 s (60 k-points, bands at 21 k-points) on 4 vCPUs (Intel Xeon).", "Our DFT code, HSE06 single point, 2 runs (12 atoms, 48 k-points): 2.1 to 2.3 min each on 32 vCPUs (Intel Xeon).", "Our DFT code, r²SCAN DFPT permittivity and Born charges with their ground state (12 atoms, 30 k-points): 3.0 min on 16 vCPUs (AMD EPYC).", "Our DFT code, r²SCAN DFPT Γ-point phonons with their ground state (12 atoms, 30 k-points): 29 min on 16 vCPUs (Intel Xeon).", "pydefect, finite-size charge corrections, 16 runs: 2 to 4 s each on 4 vCPUs (Intel Xeon), summing to 37 s.", "Its runs, timed or not, include those on the perfect crystal, and the semilocal search for the defect's structures."]}}